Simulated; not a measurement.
{"formula": "CaZr2TeO8", "space_group": "Cmmm", "property": "doping limits", "method": {"name": "r²SCAN supercells of the charged native defects, at one k-point, corrected for their size, and set against HSE06's band edges", "program": "VASP 6.6.1, with our DFT code for the band edges and the permittivity, and pydefect 0.10.1 for the correction", "known_error": "Where two crystals' limits differed by 0.75 eV or more, the one with the lower value had reached the higher measured carrier density in 26 of 26 p-type pairs, mostly against three oxides, and 36 of 47 n-type ones, and in wide gaps the limits can be too hopeful by 0.7 eV or more."}, "notes": ["The limits are from vacancies of Ca, Zr, Te and O; the vacancy of a whole TeO₆ ion; interstitial Ca, Zr, Te and O; the antisites O on Ca, O on Zr, O on Te, Ca on O, Zr on O, Zr on Ca, Te on O, Te on Ca, Te on Zr, Ca on Zr, Ca on Te and Zr on Te. Net charges are in brackets, with any spin. With its electrons paired, each is taken at its usual charges, or, if it has none, at growing charges of both signs, up to one that is too great for it, and beyond 4 only as far as its ions' full charges lead. Unpaired electrons are tried where one of those states has a level for them. A listed state needn't be the defect's stable one anywhere in the gap, and at a high charge may include carriers that the host traps beside it. No molecular ion was calculated as an interstitial. The supercell has 48 atoms, and its images lie 9.5 Å apart. There, at one mean-value k-point, away from Γ, VASP relaxed 161 defect structures with PBEsol, and then, with r²SCAN, each defect's best at each charge that it held. A relaxation stops, often at its first step in the second functional, once it is predicted to gain under 4 meV more in the first or 8 meV in the second, and that gain is counted. One that runs out of steps may have up to 50 meV left. The size correction (after Kumagai and Oba) uses a static permittivity of 15.9 to 19.2 by axis.", "A limit is the Fermi level at which the first of these native defects costs nothing, and says nothing of whether a dopant dissolves or is shallow.", "The remaining notes are on the crystal's structure and ground state.", "The gap in r²SCAN is typically 20 to 30% too narrow, by our tests."], "values": {"host_band_gap_eV": 3.94, "p_type_limit_above_valence_band_eV": 1.84, "n_type_limit_below_conduction_band_eV": 0.92, "growth_for_these_limits": "the best for each doping"}, "structure": {"cell": {"a": 6.759, "b": 6.889, "c": 6.605}, "sites": [["Ca", "2a", 0, 0, 0], ["Zr", "4l", 0, 0.5, 0.2442], ["Te", "2d", 0, 0, 0.5], ["O", "4i", 0, 0.3204, 0], ["O", "4j", 0, 0.285, 0.5], ["O", "8o", 0.195, 0, 0.2894]], "relaxed_in": "r²SCAN", "starting_structure": "a calculated one from the Alexandria database"}, "ground_state": {"method": "r²SCAN", "program": "our DFT code", "energy_above_hull_meV_per_atom": 63, "magnetic_order": "none"}, "notes_on_the_results": {"notes": ["Aligned by the mean electrostatic potential, HSE06's valence-band top lies 0.80 eV below r²SCAN's, and its conduction-band bottom 0.34 eV above r²SCAN's, whose gap is 2.80 eV with the supercell's settings. These values leave out spin–orbit coupling, which hardly changes the ground state's gap. HSE06 can make a gap this wide too narrow, and both limits too hopeful. In our tests the limits were up to 0.7 eV too hopeful in main-group oxides and nitrides, and the gaps fell shortest in salts, while those of titanates and a tantalate were about right. The chemical potentials are bounded by the crystal's competing phases, calculated in our DFT code with r²SCAN at 0 K, and by O₂ at 1000 K and 1 bar, with free energies from CODATA and the NIST-JANAF tables. Any lower form of its own formula is ignored. These energies put the crystal 63 meV per atom above its competing phases of other formulas, so it is taken as level with them, which narrows the chemical potentials' range or fixes them. No growth is in equilibrium with so unstable a crystal. Its own atoms' chemical potentials are on average 0.06 eV higher than those that are used, and one element's may be many times that, which could shift a limit either way.", "p-type limit: 1.84 eV, counted from the valence-band top into the gap. With the Fermi level there, Zr on Ca (2+) costs nothing. This is with chemical potentials, counted from the elements at 0 K, of −6.14 eV for Ca, −9.03 eV for Zr, −1.30 eV for Te and −1.10 eV for O, in equilibrium with O₂ gas at 1000 K and 1 bar, solid ZrO₂ from the Materials Project, solid CaZrTeO₆ from our own calculations and solid Ca₅Te₃O₁₄ from the Materials Project. The limit depends on how stable solid CaZrTeO₆ really is, for which only a predicted structure was used.", "In that growth, with the Fermi level at the valence-band top, the formation energies, in the order in which the donors would pin it, are −3.68 eV for Zr on Ca (2+), −3.40 eV for Te on Zr (2+), −2.95 eV for Te on Ca (2+), −3.95 eV for Te on Ca (3+, spin 1/2), −5.15 eV for Te on Ca (4+), −1.99 eV for the O vacancy (2+), −3.64 eV for interstitial Zr (4+), −0.87 eV for Te on Zr (+, spin 1/2), −3.36 eV for interstitial Te (4+), −3.96 eV for interstitial Te (5+, spin 1/2), −0.72 eV for Zr on Ca (+, spin 1/2), −4.32 eV for Te on O (6+), −4.03 eV for interstitial Te (6+), −2.27 eV for Te on O (4+), −1.97 eV for Ca on O (4+), −2.28 eV for the TeO₆ vacancy (6+), −0.92 eV for interstitial Zr (3+, spin 1/2), −1.40 eV for Zr on O (5+, spin 1/2), −0.98 eV for Zr on O (4+), −0.16 eV for Te on Ca (+, spin 1/2), −0.27 eV for interstitial Ca (2+), 0.44 eV for Te on O (3+, spin 1/2), 0.63 eV for Ca on O (3+, spin 1/2), 1.58 eV for Ca on O (2+), 2.16 eV for Te on O (2+), 1.32 eV for the O vacancy (+, spin 1/2), 4.37 eV for O on Ca (+, spin 1/2), 6.91 eV for O on Zr (+, spin 1/2) and 11.15 eV for O on Te (+, spin 3/2). For a lower form of interstitial Te (6+), a lower form of Ca on O (2+), Zr on O (2+), a lower form of Zr on O (4+), Zr on O (6+), Zr on O (3+), a lower form of Te on O (4+), a lower form of Te on O (6+), Te on O (8+), a lower form of Te on O (3+, spin 1/2) and Te on O (5+) there is only a rough estimate from PBEsol, by which each would pin the Fermi level later. Zr on Ca (2+) has 6 O at 2.07 to 2.18 Å, where Ca had 6 O at 2.21 to 2.32 Å.", "n-type limit: 0.92 eV, counted from the conduction-band bottom into the gap. With the Fermi level there, Ca on Zr (2−) and Zr on Te (2−) cost nothing. This is with chemical potentials, counted from the elements at 0 K, of −6.30 eV for Ca, −9.03 eV for Zr, −1.13 eV for Te and −1.10 eV for O, in equilibrium with O₂ gas at 1000 K and 1 bar, solid ZrO₂ from the Materials Project, solid CaZrTeO₆ from our own calculations and solid CaTe₂O₅ from the Materials Project. The limit depends on how stable solid CaZrTeO₆ really is, for which only a predicted structure was used.", "In that growth, with the Fermi level at the conduction-band bottom, the formation energies, in the order in which the acceptors would pin it, are −1.84 eV for Ca on Zr (2−), −1.84 eV for Zr on Te (2−), −1.34 eV for the Ca vacancy (2−), −0.92 eV for interstitial O (2−), −1.46 eV for Ca on Te (4−), −1.34 eV for the Zr vacancy (4−), −0.60 eV for O on Zr (4−), −0.29 eV for O on Ca (4−), −0.02 eV for the Zr vacancy (3−, spin 1/2), 0.11 eV for the Te vacancy (6−), 0.10 eV for O on Ca (2−), 0.95 eV for O on Zr (6−), 0.63 eV for O on Zr (3−, spin 1/2), 1.75 eV for O on Zr (5−, spin 1/2), 2.03 eV for the Te vacancy (5−, spin 1/2), 1.97 eV for Ca on Te (3−, spin 1/2), 0.82 eV for Ca on Zr (−, spin 1/2), 3.46 eV for O on Te (4−), 1.13 eV for interstitial O (−, spin 1/2), 5.53 eV for Te on O (4−), 2.95 eV for O on Zr (2−), 4.91 eV for O on Te (3−, spin 1/2), 5.85 eV for Te on O (3−, spin 1/2), 2.48 eV for O on Ca (−, spin 1/2), 5.64 eV for Te on O (2−), 7.51 eV for O on Te (2−, spin 1), 4.89 eV for O on Zr (−, spin 1/2), 6.82 eV for Te on O (−, spin 1/2) and 9.69 eV for O on Te (−, spin 1/2). Where a defect costs more at a greater charge, by these energies it never takes that charge with the Fermi level in the gap. For O on Te (6−), O on Te (8−), Ca on O (2−), Ca on O (4−), Zr on O (2−), Zr on O (4−), a lower form of Te on O (2−) and a lower form of Te on O (4−) there is only a rough estimate from PBEsol, by which each would pin the Fermi level later. Ca on Zr (2−) has 6 O at 2.19 to 2.41 Å, where Zr had 6 O at 2.03 to 2.25 Å.", "O on Ca (2+), O on Zr (2+) and O on Te (2+) are left out, since each doesn't hold that charge here, and takes electrons from the valence band or from distant atoms. O on Ca (3−) is left out, since it doesn't hold that charge here, and gives electrons to the conduction band or to distant atoms. Whether a defect holds a charge was tested only in PBEsol or r²SCAN, so a state that is left out might be held with the Fermi level between r²SCAN's band edge and HSE06's. One of the runs for each of O on Zr (6−) and Zr on O (2−) gave no usable energy, so a cheaper form may have been missed. A hole or an electron in a wide orbital that is made of a band's own states is taken to move with that band's edge from r²SCAN to HSE06. The formation energies above include that change, which is 0.80 eV for Ca on Te (3−, spin 1/2)."]}, "run_times": {"this_property": ["Our DFT code, r²SCAN single point (12 atoms, 72 k-points): 8 s on 4 vCPUs (Intel Xeon).", "Our DFT code, HSE06 single point (12 atoms, 64 k-points): 36 s on 16 vCPUs (Intel Xeon).", "Our DFT code, r²SCAN single point with band energies (12 atoms, 108 k-points, bands at 4 k-points): 10 s on 4 vCPUs (Intel Xeon).", "Our DFT code, r²SCAN DFPT Γ-point phonons, permittivity and Born charges with their ground state (12 atoms, 72 k-points, further k-points of its own for the field's response): 27 s on 16 vCPUs (AMD EPYC).", "pydefect, finite-size charge corrections, 221 runs: 2 to 4 s each on 4 vCPUs, summing to 9.5 min.", "Its runs, timed or not, include those on the perfect crystal, and any on an element, but not those behind its hull of competing phases."]}}